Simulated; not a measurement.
{"formula": "Zr4PdC2", "space_group": "Cmcm", "property": "electric field gradients and quadrupole couplings", "method": {"name": "r²SCAN", "program": "our DFT code", "known_error": "In our tests on 74 crystals, 83 quadrupole couplings of various elements lay typically 10% from the measured ones, and within 25% four times in five, though small ones can be far off."}, "notes": ["The gradients are for atoms at rest. Vzz is the tensor's principal value of largest size. A coupling is the size of eQVzz/h, for the isotope's tabulated quadrupole moment Q (Stone, IAEA, INDC(NDS)-0833, 2021). A site's number counts its element's sites in the structure's order.", "The gradient at Pd is what is left of large parts that cancel. In our repeats of gradients over 0.3 × 10²¹ V/m² that passed our other checks, our DFT code's and VASP's sizes differed by over a quarter at 3 of 36 sites of Pd and 12 of 55 of Pt."], "caution": "Some of these results are doubtful; see the notes after them.", "structure": {"cell": {"a": 3.377, "b": 11.306, "c": 12.06}, "sites": [["Zr", "4a", 0, 0, 0], ["Zr", "4c", 0, 0.4291, 0.25], ["Zr", "8f", 0, 0.2654, 0.6073], ["Pd", "4c", 0, 0.1097, 0.25], ["C", "8f", 0, 0.3641, 0.0592]], "relaxed_in": "r²SCAN", "starting_structure": "a calculated one from the Alexandria database"}, "values": {"sites": {"Zr1": {"Vzz_1e21_V_per_m2": 12.5, "asymmetry": 0.08, "isotope": "91Zr", "quadrupole_coupling_size_MHz": 53.4, "highest_NQR_line_MHz": 16.0}, "Zr2": {"Vzz_1e21_V_per_m2": -8.95, "asymmetry": 0.44, "isotope": "91Zr", "quadrupole_coupling_size_MHz": 38.1, "highest_NQR_line_MHz": 11.0}, "Zr3": {"Vzz_1e21_V_per_m2": 2.0, "asymmetry": 0.23, "isotope": "91Zr", "quadrupole_coupling_size_MHz": 8.52, "highest_NQR_line_MHz": 2.53}, "Pd": {"Vzz_1e21_V_per_m2": -15.0, "asymmetry": 0.51, "Vzz_axis": "along c", "isotope": "105Pd", "quadrupole_coupling_size_MHz": 240, "highest_NQR_line_MHz": 68.8}, "C": {"Vzz_1e21_V_per_m2": 0.29, "asymmetry": 0.74}}}, "ground_state": {"method": "r²SCAN", "program": "our DFT code", "energy_above_hull_meV_per_atom": 40, "magnetic_order": "none"}, "notes_on_the_results": {"notes": ["By Löwdin's projections, Pd's d orbitals hold 9.16 electrons, and dxy + dx²−y² − (dxz + dyz)/2 − dz² is −0.02, with z along the axis of Vzz. These counts move charge from anions to cations, so they compare only between sites with like neighbours, and to about 0.03 electron. A positive imbalance makes Vzz more positive, but uneven p orbitals, which aren't counted, often outweigh it.", "At Zr1, Zr2, Zr3 and C, a coarser mesh of k-points may change the gradient by up to a quarter, or by 0.04 × 10²¹ V/m² where it is small."]}, "run_times": {"this_property": ["Our DFT code, r²SCAN single point with electric field gradients, 2 runs (14 atoms): 10 s (450 k-points) and 14 s (900 k-points) on 16 vCPUs (AMD EPYC).", "Our DFT code, r²SCAN single point (14 atoms, 450 k-points): 16 s on 16 vCPUs (AMD EPYC).", "Together these used 11 vCPU-minutes."]}}